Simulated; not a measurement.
{"material": "Pbam Ti₉Se₂(010) on P6₃/mmc V₂AlC(0001)", "family": "joints between two conductors", "design": {"substrate": "V2AlC", "film": "Ti9Se2", "fit": 1}, "method": "One abrupt interface between two stoichiometric slabs in vacuum, at 0 K, with the film strained to the substrate. Indices are on the axes of each space group's standard setting. Each crystal was relaxed beforehand in r²SCAN+rVV10 in VASP. The learned potential PET-MAD ranked its faces and endings, and with D3 chose the arrangement, and but for magnetic metals and some other magnets set the film's thinning and inner displacements and each slab's far face, which DFT holds as they are. r²SCAN+rVV10 in our DFT code (PAW, 480 eV, dipole correction) relaxed up to 6 Å on each side of the interface, and the same atoms of each slab alone, for up to three pairs of endings. The values are those of the pair with the highest work of separation less the cost of its two cuts, which is the potential's less what the bare slabs gain in DFT.", "check_against_measurements": {"summary": "The works were compared with published values for 30 pairs. The 6 pairs of solid elements, whose values rest on estimated surface energies, were 0.27 J/m² off (root mean square), but the 24 of a metal on a carbide, nitride or boride, mostly measured as liquid drops and then raised by 28% (the median by which the solid metals' calculated surface energies exceed their liquids' measured surface tensions), were 1.3 J/m² too high on average, and their differences hardly beat predicting none (1.15 against 1.26 J/m²). The work functions of 41 faces, nearly all of elements, were 0.31 eV off, and 0.11 eV too low on average. Works between other compounds, and the distance, are unchecked. About a fifth of the library was added after this comparison: most of its magnets, ordered alloys and semimetals, every crystal of over 24 atoms, and those with Pr, Nd or a noble gas.", "properties": {"work of separation": {"bar": "missed, with an error in a change of 1.18 J/m², against a bar of 0.45 and 1.44 for predicting no change", "least_change_taken_as_resolved": "1.45 J/m²"}, "contact potential": {"bar": "missed, with an error in a change of 0.41 eV, against a bar of 0.30 and 0.82 for predicting no change", "least_change_taken_as_resolved": "0.45 eV"}}}, "warnings": ["Nothing tests how far the two crystals would react in time, or whether this interface could be grown. Other faces, endings or oxygen contents can give very different values."], "substrate": {"formula": "V2AlC", "space_group": "P6_3/mmc", "lattice_lengths_A": [2.88, 2.88, 13.097], "face": "(0001)", "cells_in_the_ending": 1, "outer_planes_before_relaxing": "V, C at 1.1 Å, V at 2.3 Å", "on_the_relaxed_bare_face": "each element's outermost atom lies at a depth of 0.0 Å for V, 1.0 Å for C and 4.4 Å for Al", "bare_work_function_eV": 4.9}, "film": {"formula": "Ti9Se2", "space_group": "Pbam", "lattice_lengths_A": [6.796, 15.381, 3.469], "face": "(010)", "cells_in_the_ending": 1, "outer_planes_before_relaxing": "TiSe, Ti at 1.1 Å, Ti at 2.0 Å, Ti at 2.4 Å", "on_the_relaxed_bare_face": "each element's outermost atom lies at a depth of 0.0 Å for Se and 0.3 Å for Ti", "note": "The lattice lengths are the unstrained crystal's, and the bare levels the strained film's.", "bare_work_function_eV": 4.04}, "fit": "3 cells of Ti₉Se₂(010) on 10 of V₂AlC(0001), with [101] along [5-4-10], in 71.8 Å² and 146 atoms; the film is strained by +3.0% and −1.4% in the plane and −0.4% along its normal", "values": {"work_of_separation_J_per_m2": 3.62, "shortest_distance_across_A": 2.47, "contact_potential_eV": -0.86}, "standard_errors": {}, "definitions": {"work_of_separation_J_per_m2": "The energy to part the interface into two relaxed slabs, with the film still strained.", "shortest_distance_across_A": "The shortest distance between an atom of the substrate and one of the film.", "contact_potential_eV": "The film's work function less the substrate's, on the bare faces that join."}, "search": ["the learned potential PET-MAD, with D3's dispersion, relaxed 32 placings of 2 pairs of endings, and has a work of separation of 4.19 J/m² for this one", "V₂AlC ends, before relaxing and in one cell of its face, in V, C at 1.1 Å, V at 2.3 Å", "Ti₉Se₂ ends, before relaxing and in one cell of its face, in TiSe, Ti at 1.1 Å, Ti at 2.0 Å, Ti at 2.4 Å"], "other_endings": [], "bonding": "shortest distance across 2.47 Å (Se–V, the film's atom first); contacts within 1.17 times their covalent radii and 0.7 Å of both atoms' shortest: Se–V 11.1 per nm² at 2.47–2.95 Å, Ti–V 22.3 per nm² at 2.61–3.27 Å", "structure": {"cell_A": [[-1.44, 7.482, 0.0], [-8.639, -4.988, 0.0], [0.0, 0.0, 40.32]], "symbols": "Al V C V Al V C V Al V C V Al V C V Al V C V Al V C V Al V C V Al V C V Al V C V Al V C V Al V C V Al V C V Al V C V Al V C V Al V C V Al V C V Al V C V Al V C V Al V C V Al V C V Ti Se Ti Ti Ti Ti Ti Ti Ti Se Ti Ti Se Ti Ti Ti Ti Ti Ti Ti Se Ti Ti Se Ti Ti Ti Ti Ti Ti Ti Se Ti Ti Se Ti Ti Ti Ti Ti Ti Ti Se Ti Ti Se Ti Ti Ti Ti Ti Ti Ti Se Ti Ti Se Ti Ti Ti Ti Ti Ti Ti Se Ti", "substrate_atoms": 80, "positions_from_the_learned_potential_A": [[-7.2, -0.83, 6.9], [-5.76, -1.66, 9.11], [-7.2, -2.49, 10.23], [-7.2, -0.83, 11.36], [-5.76, -1.66, 13.51], [-7.19, -0.85, 15.7], [-7.19, -2.5, 16.86], [-5.69, -1.66, 17.93], [-8.64, 1.67, 6.9], [-7.2, 0.83, 9.11], [-8.64, 0.0, 10.23], [-8.64, 1.67, 11.36], [-7.2, 0.83, 13.51], [-8.64, 1.67, 15.7], [-8.61, 0.01, 16.82], [-7.15, 0.79, 17.95], [-4.32, -0.83, 6.9], [-2.88, -1.66, 9.11], [-4.32, -2.49, 10.23], [-4.32, -0.83, 11.36], [-2.88, -1.66, 13.51], [-4.33, -0.85, 15.66], [-5.74, 4.97, 16.78], [-2.85, -1.62, 17.92], [-5.76, 1.67, 6.9], [-4.32, 0.83, 9.11], [-5.76, 0.0, 10.23], [-5.76, 1.67, 11.36], [-4.32, 0.83, 13.51], [-5.8, 1.65, 15.66], [-5.74, -0.02, 16.81], [-4.3, 0.87, 17.86], [-5.76, -3.32, 6.9], [-5.76, 3.33, 9.11], [-7.2, 2.5, 10.23], [-5.76, -3.32, 11.36], [-5.76, 3.33, 13.51], [-7.22, 4.14, 15.69], [-7.22, 2.48, 16.85], [-5.74, 3.31, 17.88], [-2.88, 1.67, 6.9], [-1.44, 0.83, 9.11], [-2.88, 0.0, 10.23], [-2.88, 1.67, 11.36], [-1.44, 0.83, 13.51], [-2.87, 1.66, 15.63], [-2.89, 0.01, 16.77], [-1.46, 0.83, 17.89], [-4.32, 4.16, 6.9], [-2.88, 3.33, 9.11], [-4.32, 2.5, 10.23], [-4.32, 4.16, 11.36], [-2.88, 3.33, 13.51], [-4.33, 4.17, 15.64], [-4.34, 2.49, 16.7], [-2.93, 3.34, 17.79], [-8.64, -3.32, 6.9], [-7.2, -4.15, 9.11], [-8.64, -4.98, 10.23], [-8.64, -3.32, 11.36], [-7.2, -4.16, 13.51], [-8.62, -3.32, 15.68], [-0.02, 0.0, 16.82], [-8.67, 3.3, 17.98], [-1.44, 4.16, 6.9], [-8.64, -1.66, 9.11], [-1.44, 2.5, 10.23], [-1.44, 4.16, 11.36], [-8.64, -1.66, 13.51], [-1.4, 4.17, 15.67], [-1.44, 2.5, 16.77], [-8.66, -1.64, 17.95], [-1.44, -0.83, 6.9], [-1.44, 5.82, 9.11], [-2.88, 4.99, 10.23], [-1.44, -0.83, 11.36], [-1.44, 5.82, 13.51], [-1.44, -0.82, 15.66], [-2.87, 5.0, 16.75], [-1.44, 5.8, 17.93], [-9.43, 2.3, 33.22], [-8.27, -0.04, 33.42], [-9.05, -2.65, 32.58], [-6.78, -1.12, 31.63], [-1.12, -0.16, 31.2], [-7.54, -3.7, 30.58], [-8.69, -1.5, 29.6], [-9.75, 1.08, 29.24], [-0.79, 0.98, 28.35], [-2.95, 5.89, 27.47], [-7.13, -2.32, 27.27], [-9.53, 1.84, 26.03], [-0.55, 1.74, 25.84], [-8.47, -0.68, 24.96], [-7.34, -3.06, 24.09], [-0.96, 0.19, 23.76], [-1.45, 5.51, 22.62], [-8.82, -1.75, 22.26], [-7.68, -4.35, 21.71], [-2.66, 6.7, 20.27], [-0.49, 1.83, 19.98], [-7.03, -1.56, 20.17], [-2.71, 0.64, 33.22], [-2.99, 5.78, 33.42], [-3.77, 3.17, 32.58], [-1.5, 4.7, 31.63], [-4.48, 0.67, 31.2], [-2.26, 2.12, 30.58], [-3.41, 4.32, 29.6], [-3.03, -0.58, 29.24], [-4.15, 1.81, 28.35], [-4.87, -0.76, 27.47], [-1.85, 3.5, 27.27], [-2.81, 0.18, 26.03], [-3.91, 2.57, 25.84], [-3.19, 5.14, 24.96], [-2.09, 2.73, 24.1], [-4.34, 0.95, 23.68], [-3.06, -1.24, 22.63], [-3.59, 3.77, 22.22], [-2.37, 1.33, 21.71], [-4.51, -0.18, 20.36], [-3.91, 2.38, 19.9], [-1.83, 4.04, 20.08], [-6.07, 1.47, 33.22], [-4.91, -0.87, 33.42], [-7.13, 4.0, 32.58], [-3.42, -1.96, 31.63], [-7.84, 1.5, 31.2], [-5.62, 2.95, 30.58], [-5.33, -2.33, 29.6], [-6.39, 0.25, 29.24], [-7.51, 2.64, 28.35], [-8.23, 0.08, 27.47], [-5.21, 4.33, 27.27], [-6.17, 1.01, 26.03], [-7.27, 3.4, 25.84], [-5.11, -1.52, 24.96], [-5.46, 3.5, 24.06], [-7.78, 1.81, 23.71], [-6.58, -0.32, 22.69], [-5.36, -2.58, 22.23], [-5.9, 2.1, 21.58], [-8.38, 0.9, 20.36], [-7.25, 3.56, 19.96], [-4.95, 4.77, 20.12]], "relaxed_positions_A": [[-7.2, -0.83, 6.9], [-5.76, -1.66, 9.11], [-7.2, -2.49, 10.23], [-7.2, -0.83, 11.36], [-5.76, -1.66, 13.51], [-7.21, -0.84, 15.69], [-7.19, -2.5, 16.84], [-5.7, -1.63, 17.92], [-8.64, 1.67, 6.9], [-7.2, 0.83, 9.11], [-8.64, 0.0, 10.23], [-8.64, 1.67, 11.36], [-7.2, 0.83, 13.51], [-8.65, 1.67, 15.7], [-8.62, 0.01, 16.83], [-7.14, 0.78, 17.93], [-4.32, -0.83, 6.9], [-2.88, -1.66, 9.11], [-4.32, -2.49, 10.23], [-4.32, -0.83, 11.36], [-2.88, -1.66, 13.51], [-4.32, -0.84, 15.65], [-5.74, 4.98, 16.78], [-2.87, -1.62, 17.92], [-5.76, 1.67, 6.9], [-4.32, 0.83, 9.11], [-5.76, 0.0, 10.23], [-5.76, 1.67, 11.36], [-4.32, 0.83, 13.51], [-5.79, 1.66, 15.65], [-5.73, -0.01, 16.77], [-4.3, 0.87, 17.83], [-5.76, -3.32, 6.9], [-5.76, 3.33, 9.11], [-7.2, 2.5, 10.23], [-5.76, -3.32, 11.36], [-5.76, 3.33, 13.51], [-7.22, 4.15, 15.68], [-7.22, 2.48, 16.83], [-5.74, 3.32, 17.87], [-2.88, 1.67, 6.9], [-1.44, 0.83, 9.11], [-2.88, 0.0, 10.23], [-2.88, 1.67, 11.36], [-1.44, 0.83, 13.51], [-2.87, 1.67, 15.63], [-2.88, 0.02, 16.76], [-1.47, 0.82, 17.88], [-4.32, 4.16, 6.9], [-2.88, 3.33, 9.11], [-4.32, 2.5, 10.23], [-4.32, 4.16, 11.36], [-2.88, 3.33, 13.51], [-4.32, 4.19, 15.64], [-4.34, 2.51, 16.7], [-2.93, 3.35, 17.82], [-8.64, -3.32, 6.9], [-7.2, -4.15, 9.11], [-8.64, -4.98, 10.23], [-8.64, -3.32, 11.36], [-7.2, -4.16, 13.51], [-8.62, -3.33, 15.69], [-0.02, -0.0, 16.84], [-8.66, 3.31, 17.97], [-1.44, 4.16, 6.9], [-8.64, -1.66, 9.11], [-1.44, 2.5, 10.23], [-1.44, 4.16, 11.36], [-8.64, -1.66, 13.51], [-1.42, 4.17, 15.67], [-1.45, 2.5, 16.78], [-8.66, -1.65, 17.95], [-1.44, -0.83, 6.9], [-1.44, 5.82, 9.11], [-2.88, 4.99, 10.23], [-1.44, -0.83, 11.36], [-1.44, 5.82, 13.51], [-1.43, -0.82, 15.66], [-2.88, 5.01, 16.77], [-1.44, 5.78, 17.96], [-9.5, 2.15, 33.28], [-8.34, -0.19, 33.48], [-9.12, -2.8, 32.64], [-6.85, -1.27, 31.69], [-1.19, -0.31, 31.26], [-7.61, -3.85, 30.64], [-8.76, -1.65, 29.66], [-9.82, 0.93, 29.3], [-0.86, 0.83, 28.41], [-3.02, 5.74, 27.53], [-7.19, -2.47, 27.33], [-9.59, 1.69, 26.09], [-0.62, 1.59, 25.9], [-8.54, -0.83, 25.02], [-7.41, -3.21, 24.13], [-1.07, 0.03, 23.76], [-1.35, 5.44, 22.65], [-8.83, -1.86, 22.36], [-7.72, -4.48, 21.73], [-2.77, 6.61, 20.3], [-0.51, 1.78, 19.99], [-7.01, -1.66, 20.21], [-2.78, 0.49, 33.28], [-3.06, 5.63, 33.48], [-3.84, 3.02, 32.64], [-1.57, 4.55, 31.69], [-4.55, 0.52, 31.26], [-2.33, 1.97, 30.64], [-3.48, 4.17, 29.66], [-3.1, -0.73, 29.3], [-4.22, 1.66, 28.41], [-4.94, -0.91, 27.53], [-1.91, 3.35, 27.33], [-2.88, 0.03, 26.09], [-3.98, 2.42, 25.9], [-3.26, 4.99, 25.02], [-2.13, 2.59, 24.12], [-4.42, 0.83, 23.73], [-3.19, -1.25, 22.63], [-3.57, 3.88, 22.34], [-2.43, 1.28, 21.72], [-4.58, -0.22, 20.3], [-3.92, 2.41, 19.92], [-1.79, 4.04, 20.15], [-6.14, 1.32, 33.28], [-4.98, -1.02, 33.48], [-7.2, 3.85, 32.64], [-3.49, -2.1, 31.69], [-7.91, 1.35, 31.26], [-5.69, 2.8, 30.64], [-5.4, -2.48, 29.66], [-6.46, 0.1, 29.3], [-7.58, 2.49, 28.41], [-8.3, -0.07, 27.53], [-5.27, 4.18, 27.33], [-6.23, 0.86, 26.09], [-7.34, 3.25, 25.9], [-5.18, -1.66, 25.02], [-5.52, 3.39, 24.1], [-7.8, 1.68, 23.76], [-6.62, -0.39, 22.7], [-5.44, -2.67, 22.34], [-5.9, 2.02, 21.66], [-8.31, 0.86, 20.34], [-7.26, 3.42, 20.0], [-5.03, 4.75, 20.17]], "largest_force_eV_per_A": 0.068}, "run_times": ["structure search with the learned potential PET-MAD and D3 (146 atoms): 209 s on 16 vCPUs (AMD EPYC).", "r²SCAN+rVV10 relaxation of a slab in our DFT code, 3 runs (66 to 146 atoms): 44 to 811 s each on 16 vCPUs (AMD EPYC, Intel Xeon).", "r²SCAN+rVV10 single point of a slab in our DFT code (146 atoms): 441 s on 60 vCPUs (Intel Xeon).", "r²SCAN+rVV10 single point of a slab in our DFT code, 2 runs (66 to 80 atoms): 60 to 115 s each on 16 vCPUs (AMD EPYC)."]}